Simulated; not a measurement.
{"formula": "Zn3Al12Ge", "space_group": "P4/mmm", "property": "Bader charges", "method": {"name": "r²SCAN, with Bader's analysis of the density", "program": "our DFT code", "known_error": "In our tests on over 100 crystals, our DFT code's and VASP's mean charges of an element differed by 0.01 e in the median, and by about 0.3 e at most, in perchlorates, where our DFT code's match a calculation with all the electrons."}, "notes": ["Sites are numbered by element in the order of the structure's list, and are given only where an element's atoms differ by 0.05 e or more.", "A Bader charge is not an oxidation state: in a salt it's usually smaller, and in an alloy it also counts how the atoms share the space.", "Our own script averages the atoms' charges, and gives any maximum of the density on a bond between two like atoms of a non-metal or metalloid to those atoms.", "Electrons between the atoms, as in an electride, count as an atom's unless the density has a maximum there."], "structure": {"cell": {"a": 3.996, "c": 15.868}, "sites": [["Zn", "1a", 0, 0, 0], ["Zn", "2g", 0, 0, 0.2494], ["Al", "1c", 0.5, 0.5, 0], ["Al", "1d", 0.5, 0.5, 0.5], ["Al", "2h", 0.5, 0.5, 0.2482], ["Al", "4i", 0, 0.5, 0.1241], ["Al", "4i", 0, 0.5, 0.3715], ["Ge", "1b", 0, 0, 0.5]], "relaxed_in": "r²SCAN", "starting_structure": "a calculated one from the Alexandria database"}, "values": {"mean_charges_e": {"Zn": -0.61, "Al": 0.26, "Ge": -1.32}, "charges_of_unlike_sites_e": {"Al1": 0.2, "Al2": 0.42, "Al3": 0.2, "Al4": 0.21, "Al5": 0.32}, "mean_basin_volumes_Å3": {"Zn": 17.3, "Al": 14.9, "Ge": 22.8}}, "ground_state": {"method": "r²SCAN", "program": "our DFT code", "energy_above_hull_meV_per_atom": 70, "magnetic_order": "none"}, "run_times": {"this_property": ["Our DFT code, r²SCAN single point with Bader charges (16 atoms, 864 k-points): 12 s on 16 vCPUs (AMD EPYC)."]}}